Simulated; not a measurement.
{"formula": "Na5PuO6", "space_group": "C2/m", "property": "magnetic ordering temperature, exchange couplings and magnons", "method": {"name": "r²SCAN+U (U = 1 eV on Pu) fit to collinear orders' energies, with a classical Monte Carlo", "program": "The DFT code and UppASD 6.0.2", "known_error": "Our tests had too few crystals with such spins to give its error."}, "notes": ["These values belong to the calculated collinear order, which may well not be the real one, and another order would have others.", "The couplings are from the energies of collinear orders, with the relaxed crystal held. 10 runs were made, in cells of up to 24 atoms. The k-meshes have 30 to 32 points.", "The Curie–Weiss temperature is much rougher than an ordering temperature, and can have the wrong sign where couplings compete.", "With the same couplings, quantum spins S would have mean-field and Curie–Weiss temperatures (S + 1)/S times as large as these classical ones.", "With a U the couplings and magnons may still be too strong. Classical spins order too low, which can hide that in the temperature.", "The remaining notes are on the crystal's structure and ground state.", "With spin–orbit coupling a gap in r²SCAN+U is usually too narrow, so it needn't be nearer the real one than the gap without.", "r²SCAN+U can choose the wrong magnetic order, or give one to a crystal that really has none."], "caution": "Some of these results are doubtful; see the notes after them.", "structure": {"cell": {"a": 5.77, "b": 9.92, "c": 5.698, "beta": 110.42}, "sites": [["Na", "2a", 0, 0, 0], ["Na", "4g", 0, 0.3249, 0], ["Na", "4h", 0, 0.1669, 0.5], ["Pu", "2d", 0, 0.5, 0.5], ["O", "4i", 0.2898, 0, 0.7108], ["O", "8j", 0.2182, 0.3555, 0.7236]], "relaxed_in": "r²SCAN+U (U = 1 eV on Pu)", "starting_structure": "a calculated one from the Open Quantum Materials Database"}, "values": {"curie_temperature_K": null}, "ground_state": {"method": "r²SCAN+U", "program": "dft", "energy_above_hull_meV_per_atom": 0, "magnetic_order": "ferromagnetic", "kind_of_order_is_decided_in_this_method": false}, "notes_on_the_results": {"notes": ["Because of the f moments of Pu, none of the figures below is given as a value.", "They are fitted to E = −Σ J e·e over pairs of unit vectors, so a positive J favours parallel spins. There are 5 couplings, out to 7.3 Å, which take in those of longer bonds. They have as many terms as there are energies, so nothing tests the fit. The spins are Pu 1.0 μB, as their shares of the net moment when all are parallel. Spin–orbit coupling is left out, and the functional describes the f moments of Pu badly, so what follows may be far from the truth. One of the orders lies 0.27 meV per spin below the calculated order.", "The chief couplings in meV, each with the first atom's number of such neighbours: Pu–Pu +0.09 (2 at 5.70 Å), +0.08 (4 at 5.74 Å), +0.08 (2 at 5.77 Å), −0.12 (2 at 6.54 Å), −0.05 (4 at 7.34 Å).", "All of one atom's couplings add up to: Pu +0.20 meV.", "Cooled in UppASD, the model ends in another collinear order, 0.27 meV per spin below this order. That gain is 73.1% of the cooled state's energy. In that state the Pu–Pu pairs at 6.54 Å that are parallel in this order have a mean cosine of −1.00, and the Pu–Pu pairs at 7.34 Å that are parallel in this order have a mean cosine of −1.00.", "In a classical Monte Carlo (UppASD) the cooled state orders at 2.1 K, against 2.9 K in mean field. That state isn't the collinear order that was calculated. The Curie–Weiss temperature is +0.78 K.", "The remaining notes are on the crystal's structure and ground state.", "The ground state's moments on plutonium are the spins alone, without the orbital moments that spin–orbit coupling brings. The real moments on plutonium, and their order, may be quite different, or they may vanish.", "The magnetic order is undecided, since the lowest states are too close to rank with confidence.", "The gap depends on the order: in r²SCAN+U and on the same k-points, another state, with opposed spins and no net moment, has a gap that is 0.07 eV wider."]}, "run_times": {"this_property": ["r²SCAN+U single point, 6 runs (24 atoms, spin-polarised): from 39 s (30 k-points) to 77 s (32 k-points) on 4 vCPUs (AMD EPYC), summing to 5.8 min.", "r²SCAN+U single point, 4 runs (24 atoms, 32 k-points, spin-polarised): 19 to 34 s each on 16 vCPUs (AMD EPYC), summing to 94 s.", "UppASD, classical Heisenberg Monte Carlo temperature scan with the model's ground state (1 spin and 7 couplings per cell, supercells of some thousands of spins): 31 s on 16 vCPUs (AMD EPYC).", "Together these used 56 vCPU-minutes."]}}